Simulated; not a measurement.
{"formula": "Y3Ga4", "space_group": "Cmcm", "property": "plasma frequency and Fermi velocity", "method": {"name": "r²SCAN", "program": "The DFT code and BoltzTraP2 26.3.1", "known_error": "In our tests on 28 metals, its plasma frequencies missed the measured ones by 13% in the median and were mostly too high, most of all in the magnets Fe and FeSn, at 1.7 and 2.6 times the measured."}, "notes": ["BoltzTraP2 interpolated the bands from 350 irreducible k-points. The sums over the Fermi surface are at 300 K, without spin–orbit coupling. The plasma frequency is Drude's, unscreened. All electrons are taken to have one mean free path λ, which isn't calculated. Correlations that make electrons heavier are left out."], "values": {"plasma_frequency_eV": 2.58, "rms_fermi_velocity_1e5_m_per_s": 3.39, "resistivity_times_mean_free_path_1e-16_ohm_m2": 27.3, "lowest_plasma_frequency_eV": 1.81, "highest_plasma_frequency_eV": 3.32, "resistivity_times_mean_free_path_along_best_axis_1e-16_ohm_m2": 18.1, "resistivity_times_mean_free_path_along_worst_axis_1e-16_ohm_m2": 46.0}, "structure": {"cell": {"a": 4.14, "b": 10.805, "c": 13.89}, "sites": [["Y", "4c", 0, 0.0012, 0.25], ["Y", "8f", 0, 0.2946, 0.1013], ["Ga", "4a", 0, 0, 0], ["Ga", "4c", 0, 0.7237, 0.25], ["Ga", "8f", 0, 0.4179, 0.6009]], "relaxed_in": "r²SCAN", "starting_structure": "a calculated one from the Alexandria database"}, "ground_state": {"method": "r²SCAN", "program": "dft", "energy_above_hull_meV_per_atom": 77, "magnetic_order": "none"}, "notes_on_the_results": {"notes": ["The plasma frequency is 3.32 eV along a, 2.40 along b and 1.81 along c, with a root mean square of 2.58. On their own k-mesh, these sums have 0.49 states per eV and atom at the Fermi level.", "The resistivity times λ is 18.1 × 10⁻¹⁶ Ω m² along a, 30.2 along b and 46.0 along c, with a harmonic mean of 27.3.", "The remaining notes are on the crystal's structure and ground state.", "Another structure of this formula, one from our own calculations in space group Immm, lies 75 meV per atom below the crystal."]}, "run_times": {"this_property": ["r²SCAN single point with band energies, 5 runs (14 atoms, 180 k-points): from 7 s (bands at 60 k-points) to 27 s (bands at 320 k-points) on 16 vCPUs, summing to 88 s.", "BoltzTraP2, band interpolation and Boltzmann transport, 3 runs (14 atoms): from 3 s (9 bands, 60 irreducible k-points) to 4 s (10 bands, 350 irreducible k-points) on 4 vCPUs (AMD EPYC), summing to 10 s.", "Together these used 24 vCPU-minutes."]}}